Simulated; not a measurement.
{"series": "Core levels of the products of the adsorption of Si2H6 on the metals, nitrides and oxides that meet in selective deposition", "what_changes": "the surface", "about": "These values are gathered from the members' own records, and the series may have further members that aren't given here. A pair of members is compared in the methods that have both. The methods disagree on it if two put it in opposite orders, each by more than any stated margin, and it's otherwise too close to tell if one is within that margin. Signs are counted likewise. A percentage is null where the mean size is within the margin. Agreement between methods doesn't show that they're right.", "quantities": [{"quantity": "Si 2p3/2 binding energy from the Fermi level, in eV", "methods_and_checks": ["Plane-wave PAW DFT in VASP 6.6.1, as the difference of total energies with and without a core hole, corrected on a surface for the hole's periodic images. Each functional takes the same structure, which r²SCAN+rVV10 in our DFT code relaxed, mostly from a learned potential's proposal. Each element's binding energies are tied to one measured line, so the functionals' agreement on their size shows little, and it's their changes between members that test them. The runs have a frozen core, and on our test molecules r²SCAN's 2p shifts of Al, Si, P and S were on average 6 to 7% larger than all-electron PySCF's, by up to 0.6 eV, and some metals' were off by as large a share or more. A small shift whose initial- and final-state parts nearly cancel can be off by a larger one. A member with unlike atoms of an element gives the sort that its note names. Unless the quantity names an element, that atom can be of another element from one member to the next, as the one that binds comes first. Outside metals each face has its own zero, its vacuum level, so a change of binding energy between faces includes that of their potentials, and spectra wouldn't show it as it stands. Members can differ in their site and coverage, and their own records have the known errors."], "members": [{"member": "bare Cu(111)", "note": "2p3/2 of Si in SiH3, bonded to 3 H, and to 3 Cu of the surface; its sort is unchecked against measurements", "r²SCAN": 99.59, "RPBE": 99.65, "PBEsol": 99.65}, {"member": "bare Co(0001)", "note": "2p3/2 of Si in H4Si2, bonded to 2 H and Si, and to 3 Co of the surface; its sort is unchecked against measurements", "r²SCAN": 99.37, "RPBE": 99.43, "PBEsol": 99.5}, {"member": "bare Ru(0001)", "note": "2p3/2 of Si in SiH, bonded to H, and to 3 Ru of the surface; its sort is unchecked against measurements", "r²SCAN": 99.37, "RPBE": 99.42, "PBEsol": 99.49}, {"member": "Ru(0001), with a quarter layer of O in hcp hollows (2×2)", "note": "2p3/2 of Si in SiH2, bonded to 2 H, and to O and 3 Ru of the surface; its sort is unchecked against measurements", "r²SCAN": 100.71, "RPBE": 100.69, "PBEsol": 100.69}, {"member": "bare W(110)", "note": "2p3/2 of Si in SiH3, bonded to 3 H, and to 3 W of the surface; its sort is unchecked against measurements", "r²SCAN": 99.77, "RPBE": 99.81, "PBEsol": 99.85}], "agreement": {"margin": 0.1, "all methods": {"on_each_member's_sign": {"agree": 5, "disagree": 0}, "on_each_pair's_order": {"agree": 9, "disagree": 0, "too_close_to_tell": 1}}, "RPBE against r²SCAN": {"on_each_member's_sign": {"agree": 5, "disagree": 0}, "on_each_pair's_order": {"agree": 9, "disagree": 0, "too_close_to_tell": 1}, "mean_difference": 0.038, "mean_absolute_difference_as_percent_of_the_mean_size": 0.0, "mean_absolute_difference_in_changes_between_members_as_percent_of_their_mean_size": 5.8}, "PBEsol against r²SCAN": {"on_each_member's_sign": {"agree": 5, "disagree": 0}, "on_each_pair's_order": {"agree": 9, "disagree": 0, "too_close_to_tell": 1}, "mean_difference": 0.074, "mean_absolute_difference_as_percent_of_the_mean_size": 0.1, "mean_absolute_difference_in_changes_between_members_as_percent_of_their_mean_size": 11.7}}}, {"quantity": "shift from free Si2H6's Si bonded to 3 H and Si, in eV", "methods_and_checks": ["Plane-wave PAW DFT in VASP 6.6.1, as the difference of total energies with and without a core hole, corrected on a surface for the hole's periodic images. Each functional takes the same structure, which r²SCAN+rVV10 in our DFT code relaxed, mostly from a learned potential's proposal. Each element's binding energies are tied to one measured line, so the functionals' agreement on their size shows little, and it's their changes between members that test them. The runs have a frozen core, and on our test molecules r²SCAN's 2p shifts of Al, Si, P and S were on average 6 to 7% larger than all-electron PySCF's, by up to 0.6 eV, and some metals' were off by as large a share or more. A small shift whose initial- and final-state parts nearly cancel can be off by a larger one. A member with unlike atoms of an element gives the sort that its note names. Unless the quantity names an element, that atom can be of another element from one member to the next, as the one that binds comes first. Outside metals each face has its own zero, its vacuum level, so a change of binding energy between faces includes that of their potentials, and spectra wouldn't show it as it stands. Members can differ in their site and coverage, and their own records have the known errors."], "members": [{"member": "bare Cu(111)", "note": "2p3/2 of Si in SiH3, bonded to 3 H, and to 3 Cu of the surface; counted from free Si2H6's Si bonded to 3 H and Si; its sort is unchecked against measurements", "r²SCAN": -2.14, "RPBE": -2.32, "PBEsol": -2.05}, {"member": "bare Co(0001)", "note": "2p3/2 of Si in H4Si2, bonded to 2 H and Si, and to 3 Co of the surface; counted from free Si2H6's Si bonded to 3 H and Si; its sort is unchecked against measurements", "r²SCAN": -2.19, "RPBE": -2.36, "PBEsol": -2.01}, {"member": "bare Ru(0001)", "note": "2p3/2 of Si in SiH, bonded to H, and to 3 Ru of the surface; counted from free Si2H6's Si bonded to 3 H and Si; its sort is unchecked against measurements", "r²SCAN": -2.17, "RPBE": -2.29, "PBEsol": -1.96}, {"member": "Ru(0001), with a quarter layer of O in hcp hollows (2×2)", "note": "2p3/2 of Si in SiH2, bonded to 2 H, and to O and 3 Ru of the surface; counted from free Si2H6's Si bonded to 3 H and Si; its sort is unchecked against measurements", "r²SCAN": -0.66, "RPBE": -0.86, "PBEsol": -0.63}, {"member": "bare W(110)", "note": "2p3/2 of Si in SiH3, bonded to 3 H, and to 3 W of the surface; counted from free Si2H6's Si bonded to 3 H and Si; its sort is unchecked against measurements", "r²SCAN": -1.9, "RPBE": -2.08, "PBEsol": -1.85}], "agreement": {"margin": 0.1, "all methods": {"on_each_member's_sign": {"agree": 5, "disagree": 0}, "on_each_pair's_order": {"agree": 7, "disagree": 0, "too_close_to_tell": 3}}, "RPBE against r²SCAN": {"on_each_member's_sign": {"agree": 5, "disagree": 0}, "on_each_pair's_order": {"agree": 7, "disagree": 0, "too_close_to_tell": 3}, "mean_difference": -0.17, "mean_absolute_difference_as_percent_of_the_mean_size": 9.4, "mean_absolute_difference_in_changes_between_members_as_percent_of_their_mean_size": 5.1}, "PBEsol against r²SCAN": {"on_each_member's_sign": {"agree": 5, "disagree": 0}, "on_each_pair's_order": {"agree": 7, "disagree": 0, "too_close_to_tell": 3}, "mean_difference": 0.112, "mean_absolute_difference_as_percent_of_the_mean_size": 6.2, "mean_absolute_difference_in_changes_between_members_as_percent_of_their_mean_size": 14.7}}}, {"quantity": "shift from the substrate's own line, of a surface atom that the species has changed, in eV", "methods_and_checks": ["Plane-wave PAW DFT in VASP 6.6.1, as the difference of total energies with and without a core hole, corrected on a surface for the hole's periodic images. Each functional takes the same structure, which r²SCAN+rVV10 in our DFT code relaxed, mostly from a learned potential's proposal. Each element's binding energies are tied to one measured line, so the functionals' agreement on their size shows little, and it's their changes between members that test them. The runs have a frozen core, and on our test molecules r²SCAN's 2p shifts of Al, Si, P and S were on average 6 to 7% larger than all-electron PySCF's, by up to 0.6 eV, and some metals' were off by as large a share or more. A small shift whose initial- and final-state parts nearly cancel can be off by a larger one. A member with unlike atoms of an element gives the sort that its note names. Unless the quantity names an element, that atom can be of another element from one member to the next, as the one that binds comes first. Outside metals each face has its own zero, its vacuum level, so a change of binding energy between faces includes that of their potentials, and spectra wouldn't show it as it stands. Members can differ in their site and coverage, and their own records have the known errors."], "members": [{"member": "bare Cu(111)", "note": "2p3/2 of surface Cu bonded to 9 Cu, and to Si of the species; the mean of 2 at -0.05 and 2 at 0.17 in r²SCAN; its sort is unchecked against measurements", "r²SCAN": 0.06, "RPBE": 0.06, "PBEsol": 0.05}, {"member": "bare Co(0001)", "note": "2p3/2 of surface Co bonded to H and 9 Co, and to Si of the species; its own record has a doubt; its sort is unchecked against measurements", "r²SCAN": -0.02, "RPBE": -0.03, "PBEsol": -0.05}, {"member": "bare Ru(0001)", "note": "3d5/2 of surface Ru bonded to H and 9 Ru, and to Si of the species; its sort is unchecked against measurements", "r²SCAN": -0.37, "RPBE": -0.36, "PBEsol": -0.37}, {"member": "Ru(0001), with a quarter layer of O in hcp hollows (2×2)", "note": "3d5/2 of surface Ru bonded to H and 9 Ru, and to Si of the species; its sort is unchecked against measurements", "r²SCAN": -0.26, "RPBE": -0.24, "PBEsol": -0.26}, {"member": "bare W(110)", "note": "4f7/2 of surface W bonded to H and 10 W, and to Si of the species; its sort is unchecked against measurements", "r²SCAN": -0.3, "RPBE": -0.29, "PBEsol": -0.3}], "agreement": {"margin": 0.1, "all methods": {"on_each_member's_sign": {"agree": 3, "disagree": 0, "too_close_to_tell": 2}, "on_each_pair's_order": {"agree": 7, "disagree": 0, "too_close_to_tell": 3}}, "RPBE against r²SCAN": {"on_each_member's_sign": {"agree": 3, "disagree": 0, "too_close_to_tell": 2}, "on_each_pair's_order": {"agree": 7, "disagree": 0, "too_close_to_tell": 3}, "mean_difference": 0.006, "mean_absolute_difference_as_percent_of_the_mean_size": 5.0, "mean_absolute_difference_in_changes_between_members_as_percent_of_their_mean_size": 6.1}, "PBEsol against r²SCAN": {"on_each_member's_sign": {"agree": 3, "disagree": 0, "too_close_to_tell": 2}, "on_each_pair's_order": {"agree": 7, "disagree": 0, "too_close_to_tell": 3}, "mean_difference": -0.008, "mean_absolute_difference_as_percent_of_the_mean_size": 4.0, "mean_absolute_difference_in_changes_between_members_as_percent_of_their_mean_size": 6.1}}}]}